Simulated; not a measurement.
{"formula": "CdS", "space_group": "P6_3mc", "property": "dielectric response", "method": {"name": "r²SCAN perturbation theory for the field, and r²SCAN+rVV10 finite displacements for the vibrations, at 0 K", "program": "dft", "known_error": "In our tests against measurements, in r²SCAN, electronic permittivities of main-group and closed-shell compounds were typically 4% too high (65 crystals), and static ones under 20 were 4% off (85, mostly measured at room temperature)."}, "notes": ["The indices and the reflectance, at normal incidence, hold well below the gap and above the vibrations, and the polarisability is by Clausius and Mossotti's relation. A single permittivity is a mean over directions, and the single index and the reflectance follow from the mean electronic permittivity. The principal indices are listed lowest first, and the birefringence is their spread.", "Tensors have x along a and y in the plane of a and b, and a Born tensor is that of the atom at its site's listed position, with a row for each direction of the field. An element's sites are numbered in the structure's order.", "The listed frequencies are harmonic, at Γ and transverse, with each degenerate set given once. Stability away from Γ wasn't calculated.", "The static permittivity is for a cell that keeps its shape, so it leaves out any part from a piezoelectric strain.", "The remaining notes are on the crystal's structure and ground state.", "A crystal with this formula and space group has been made, but this one began from another, predicted structure, and needn't have the same arrangement of atoms.", "The gap in r²SCAN+rVV10 is typically 20 to 30% too narrow, by our tests."], "values": {"static_permittivity": 8.84, "electronic_permittivity": 5.46, "ionic_permittivity": 3.38, "refractive_index": 2.34, "principal_refractive_indices": [2.335, 2.335, 2.338], "birefringence": 0.003, "reflectance_below_the_gap": 0.16, "electronic_polarisability_Å3_per_formula_unit": 7.14, "static_permittivity_tensor": [[8.79, 0, 0], [0, 8.79, 0], [0, 0, 8.94]], "electronic_permittivity_tensor": [[5.45, 0, 0], [0, 5.45, 0], [0, 0, 5.47]], "born_charges_e": [{"site": "Cd1", "mean": 2.16, "tensor": [[2.16, 0, 0], [0, 2.16, 0], [0, 0, 2.17]]}, {"site": "Cd2", "mean": 2.17, "tensor": [[2.14, 0, 0], [0, 2.14, 0], [0, 0, 2.21]]}, {"site": "Cd3", "mean": 2.18}, {"site": "S1", "mean": -2.17, "tensor": [[-2.16, 0, 0], [0, -2.16, 0], [0, 0, -2.19]]}, {"site": "S2", "mean": -2.17}, {"site": "S3", "mean": -2.17, "tensor": [[-2.16, 0, 0], [0, -2.16, 0], [0, 0, -2.21]]}], "infrared_active_frequencies_cm-1": [36, 37, 119, 120, 233, 235, 248, 250, 299, 300], "permittivity_that_each_adds": [0.0, 0.0, 0.0, 0.0, 1.16, 2.22, 0.0, 0.0, 0.0, 0.0], "other_optical_frequencies_cm-1": [24, 25, 39, 70, 71, 136, 239, 241, 253, 297, 298, 301], "highest_polar_longitudinal_frequency_cm-1": 300}, "measured": ["Measured on CdS (wurtzite, P63mc): electronic permittivity 5.2 (averaged).", "Measured on CdS (wurtzite, P63mc): electronic permittivity 5.32 (298 K).", "Measured on CdS (wurtzite, P63mc): electronic permittivity 5.4.", "Measured on CdS (F-43m): highest zone-centre phonon 246 cm⁻¹ (film, 4.1 nm, 100 K, in situ resonant Raman).", "Measured on CdS (greenockite, P63mc): refractive index 2.506 (at 589 nm, anisotropic crystal).", "Measured on CdS (phase not stated): refractive index 2.5 (average).", "Measured on CdS (greenockite, P63mc): refractive index 2.5.", "Measured on CdS (hexagonal, P63mc): size of the birefringence 0.023 (at 589 nm).", "Measured on CdS (wurtzite, P63mc): static permittivity 8.7 (298 K, clamped).", "Measured on CdS (wurtzite, P63mc): static permittivity 9.12 (one of two listed values).", "Measured on CdS (wurtzite, P63mc): zone-centre LO phonon 305 cm⁻¹ (A1, approximate).", "Measured on CdS (phase not stated): zone-centre LO phonon 305 cm⁻¹ (single crystal, 80 K, A1 and E1 not separated, Raman scattering)."], "structure": {"cell": {"a": 4.139, "c": 20.245}, "sites": [["Cd", "2a", 0, 0, 0], ["Cd", "2b", "1/3", "2/3", 0.1665], ["Cd", "2b", "1/3", "2/3", 0.8332], ["S", "2a", 0, 0, 0.1252], ["S", "2b", "1/3", "2/3", 0.2917], ["S", "2b", "1/3", "2/3", 0.9584]], "relaxed_in": "r²SCAN+rVV10", "starting_structure": "a calculated one from the Alexandria database"}, "ground_state": {"method": "r²SCAN+rVV10", "program": "dft", "energy_above_hull_meV_per_atom": 0, "magnetic_order": "none"}, "notes_on_the_results": {"notes": ["Of the 3.38 that the ions add to the mean permittivity, 2.22 comes from the vibration at 235 cm⁻¹ (kinetic energy 78% S and 22% Cd) and 1.16 from that at 233 cm⁻¹ (78% S and 22% Cd). The polar vibrations' mean frequency, weighted by what each adds and taken over inverse squares, is 234 cm⁻¹.", "The lowest optical vibration's kinetic energy is 80% Cd and 20% S, and the highest one's 97% S."]}, "run_times": {"this_property": ["r²SCAN+rVV10 finite-difference Γ-point phonons with their ground state (12 atoms, 98 k-points): 78 s on 16 vCPUs (AMD EPYC).", "r²SCAN DFPT permittivity and Born charges with their ground state (12 atoms, 98 k-points, 200-point k-mesh for the density and further k-points of its own for the field's response): 51 s on 16 vCPUs (AMD EPYC).", "Together these used 34 vCPU-minutes."]}}